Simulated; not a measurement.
{"formula": "Cs11LiMn4O16", "space_group": "I-42m", "property": "Bader charges", "method": {"name": "r²SCAN+U (U = 1.7 eV on Mn), with Bader's analysis of the density", "program": "our DFT code", "known_error": "In our tests on over 100 crystals, our DFT code's and VASP's mean charges of an element differed by 0.01 e in the median, and by about 0.3 e at most, in perchlorates, where our DFT code's match a calculation with all the electrons."}, "notes": ["Sites are numbered by element in the order of the structure's list, and are given only where an element's atoms differ by 0.05 e or more.", "A Bader charge is not an oxidation state: in a salt it's usually smaller, and in an alloy it also counts how the atoms share the space.", "Our own script averages the atoms' charges, and gives any maximum of the density on a bond between two like atoms of a non-metal or metalloid to those atoms.", "The remaining notes are on the crystal's structure and ground state.", "In our tests on oxides, the gap in r²SCAN with a U missed measured ones by 0.5 eV on average, and was about as often too wide as too narrow.", "r²SCAN+U can choose the wrong magnetic order, or give one to a crystal that really has none."], "caution": "The crystal's structure or ground state is in some doubt; see the notes after the results.", "structure": {"cell": {"a": 8.332, "c": 19.775}, "sites": [["Cs", "2a", 0, 0, 0], ["Cs", "4c", 0, 0.5, 0], ["Cs", "4d", 0, 0.5, 0.25], ["Cs", "4e", 0, 0, 0.2064], ["Cs", "8i", 0.1862, 0.1862, 0.3796], ["Li", "2b", 0, 0, 0.5], ["Mn", "8i", 0.2454, 0.2454, 0.6171], ["O", "8i", 0.1518, 0.1518, 0.5506], ["O", "8i", 0.1725, 0.1725, 0.6911], ["O", "16j", 0.0541, 0.2863, 0.1155]], "relaxed_in": "r²SCAN+U (U = 1.7 eV on Mn)", "starting_structure": "a guess, made by putting other elements into another crystal's structure, and relaxing or resizing it with learned potentials"}, "values": {"mean_charges_e": {"Cs": 0.85, "Li": 0.91, "Mn": 1.93, "O": -1.13}, "charges_of_unlike_sites_e": {"O1": -1.17, "O2": -1.12, "O3": -1.11}, "mean_basin_volumes_Å3": {"Cs": 33.9, "Li": 3.3, "Mn": 7.7, "O": 17.4}}, "ground_state": {"method": "r²SCAN+U", "program": "our DFT code", "energy_above_hull_meV_per_atom": 5, "magnetic_order": "antiferromagnetic", "kind_of_order_is_decided_in_this_method": false}, "notes_on_the_results": {"notes": ["The remaining notes are on the crystal's structure and ground state.", "The magnetic order is undecided, since the lowest states are too close to rank with confidence.", "The gap depends on the order: in r²SCAN+U and on the same k-points, another state, with a net moment of 4.0 μB per formula unit, has a gap that is 0.10 eV narrower."]}, "run_times": {"this_property": ["Our DFT code, r²SCAN+U single point with Bader charges (32 atoms, 75 k-points, spin-polarised): 2.8 min on 16 vCPUs (Intel Xeon)."]}}